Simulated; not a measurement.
{"formula": "MnTi4Te8", "space_group": "C2/m", "property": "magnetic moments under pressure", "method": {"name": "r²SCAN+rVV10, from cells of slightly less and more volume with the shape and atoms relaxed, at 0 K", "program": "dft", "known_error": "In our tests of r²SCAN on three strongly magnetic metals, the net moment's fall with pressure was within 12% of the measured one in two of them, but three times too small in YFe₂, and in 29 crystals whose d ln m/d ln V was 1 or more, another meta-GGA found no magnetic order in half, and typically differed by a factor of two in the rest."}, "notes": ["The values leave out spin–orbit coupling.", "The remaining notes are on the crystal's structure and ground state.", "r²SCAN+rVV10 can give a metal moments that are too large, or that the real one lacks, and can choose the wrong order."], "caution": "Some of these results are doubtful; see the notes after them.", "structure": {"cell": {"a": 13.088, "b": 7.751, "c": 9.302, "beta": 134.12}, "sites": [["Mn", "2a", 0, 0, 0], ["Ti", "4h", 0, 0.2698, 0.5], ["Ti", "4i", 0.2527, 0, 0.0111], ["Te", "4i", 0.0398, 0, 0.3381], ["Te", "4i", 0.4536, 0, 0.6712], ["Te", "8j", 0.2084, 0.2557, 0.1719]], "relaxed_in": "r²SCAN+rVV10", "starting_structure": "a guess, made by putting other elements into another crystal's structure, and relaxing or resizing it with learned potentials"}, "values": {"log_moment_slope_with_log_volume": 1.51, "hydrostatic_bulk_modulus_GPa": 38.5}, "ground_state": {"method": "r²SCAN+rVV10", "program": "dft", "energy_above_hull_meV_per_atom": 3, "magnetic_order": "ferrimagnetic"}, "notes_on_the_results": {"notes": ["With 2% less and more volume (steps of 0.02 in ln V), and the shape and atoms relaxed, in the same magnetic order, the pressure changes by +0.82 and −0.73 GPa, which is a bulk modulus of 38.5 GPa. Each 1% of volume changes a by 0.54%, b by 0.23% and c by 0.36%, and the angles too.", "The integral of the spin density's size, which is 0.52 μB per atom, changes by −3.40% when squeezed and by +2.63% when stretched, so d ln m/d ln V is 1.51. The net moment changes by +0.036 and +0.014 μB per formula unit.", "Its elastic constants didn't settle whether the structure is mechanically stable, and these results are for it with its symmetry kept."]}, "run_times": {"this_property": ["r²SCAN+rVV10 relaxation in a fixed cell, 9 runs (13 atoms, 256 k-points, spin-polarised): from 34 s (3 steps) to 2.1 min (4 steps) on 16 vCPUs, summing to 10 min."]}}